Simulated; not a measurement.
{"formula": "PuVCl5", "space_group": "P2_1/m", "property": "magnetic ordering temperature, exchange couplings and magnons", "method": {"name": "r²SCAN+U+rVV10 (U = 1 eV on V) fit to collinear orders' energies, with a classical Monte Carlo", "program": "The DFT code and UppASD 6.0.2", "known_error": "On oxides and fluorides with a U it was mostly too low, and came within a quarter of the measured ordering temperature for 7 of 9 in our first test but only 1 of 11 in a second, where it gave 0.1 to 2 times the measured one, and it was far too high for a ferromagnetic iodide."}, "notes": ["The couplings are from the energies of collinear orders, with the relaxed crystal held. 19 runs were made, in cells of up to 28 atoms. The k-meshes have 32 to 60 points.", "The Curie–Weiss temperature is much rougher than an ordering temperature, and can have the wrong sign where couplings compete.", "With a U the couplings and magnons may still be too strong. Classical spins order too low, which can hide that in the temperature.", "The remaining notes are on the crystal's structure and ground state.", "A partly filled 5f shell has several states in r²SCAN, and a calculation can end in one that is up to 0.1 eV per atom above the lowest, with another gap and another ranking of the magnetic orders.", "r²SCAN puts the filled 5f levels of plutonium too high and the empty ones too low, so the real gap may be much wider than r²SCAN's, as it was by 1.5 to 2 eV in our tests of three dioxides.", "r²SCAN+U+rVV10 can choose the wrong magnetic order, or give one to a crystal that really has none."], "caution": "Some of these results are doubtful; see the notes after them.", "structure": {"cell": {"a": 6.97, "b": 3.819, "c": 13.55, "beta": 94.33}, "sites": [["Pu", "2e", 0.1551, 0.25, 0.1453], ["V", "2e", 0.6056, 0.25, 0.6008], ["Cl", "2e", 0.1191, 0.25, 0.9236], ["Cl", "2e", 0.2868, 0.25, 0.5052], ["Cl", "2e", 0.4937, 0.25, 0.2937], ["Cl", "2e", 0.603, 0.25, 0.9103], ["Cl", "2e", 0.9184, 0.25, 0.7026]], "relaxed_in": "r²SCAN+U+rVV10 (U = 1 eV on V)", "starting_structure": "a calculated one from the Alexandria database"}, "values": {"neel_temperature_K": null}, "ground_state": {"method": "r²SCAN+U+rVV10", "program": "dft", "energy_above_hull_meV_per_atom": 49, "magnetic_order": "antiferromagnetic"}, "notes_on_the_results": {"notes": ["The fit is too poor for any of the figures below to be given as a value. Such a misfit comes from couplings of more than two spins, from orbitals that are filled differently in different orders, or from longer couplings than could be fitted.", "They are fitted to E = −Σ J e·e over pairs of unit vectors, so a positive J favours parallel spins. There are 7 couplings, out to 6.7 Å, which take in those of longer bonds. Of the couplings, 6 are too small to tell from none, and taken as none. The fit has no separate term for 2 bonds within that reach, the shortest at 6.47 Å, so their couplings are either missing or taken in by others. The fit misses the energies by 9.4 meV per spin, where those energies span 43 meV per spin. The spins are Pu 5.0 and V 3.0 μB, by the orders' net moments. Spin–orbit coupling is left out, and the functional describes the f moments of Pu badly, so what follows may be far from the truth.", "The chief couplings in meV, each with the first atom's number of such neighbours: Pu–V +4.13 (2 at 4.17 Å).", "All of one atom's couplings add up to: Pu +8.26, V +8.26 meV.", "In the model this order is stable against every small turn, so no spiral, canting or other order lies lower.", "In a classical Monte Carlo (UppASD) it orders at 0.83 K, against 32 K in mean field. Its couplings of over a twentieth of the strongest join the spins only into chains. The Monte Carlo's figure then rests on what little holds the order together, and on the shape of the sample that was simulated, so it isn't given as a value. Whether and where the real crystal orders would also depend on quantum fluctuations and on the anisotropy, which is left out. The Curie–Weiss temperature is +28 K for these classical spins.", "Magnons, by UppASD's linear spin-wave theory without anisotropy: their band is 8.8 meV wide, and a softer mode lies below the long waves, so no speed is given for them.", "With the same couplings, quantum spins that all had one S would have mean-field and Curie–Weiss temperatures (S + 1)/S times as large as these classical ones. But the model's moments differ in size, and if the real spins do too, no such factor holds.", "The remaining notes are on the crystal's structure and ground state.", "The ground state's moments on plutonium are the spins alone, without the orbital moments that spin–orbit coupling brings. The real moments on plutonium, and their order, may be quite different, or they may vanish."]}, "run_times": {"this_property": ["r²SCAN+U+rVV10 single point, 19 runs (spin-polarised): from 66 s (14 atoms, 60 k-points) to 16 min (28 atoms, 36 k-points) on 16 vCPUs (Intel Xeon), summing to 94 min.", "UppASD, classical Heisenberg Monte Carlo temperature scan with the model's ground state and spin waves (8 spins and 8 couplings per cell, supercells of some thousands of spins): 25 s on 16 vCPUs (Intel Xeon).", "Together these used 25 vCPU-hours."]}}